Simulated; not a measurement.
{"formula": "Na2TbPuTe4", "space_group": "P2/m", "property": "relaxed structure and formation energy", "method": {"name": "r²SCAN+rVV10", "program": "our DFT code", "known_error": "On compounds of Pa to Cm in our tests, with or without rVV10, it missed over 50 measured formation enthalpies by 0.07 to 0.08 eV per atom and 147 volumes by 2.2% on average."}, "notes": ["A learned potential took the relaxation's first steps, and DFT finished it. No distortion of lower symmetry was looked for, except any that an order of spins or orbitals brings, so the crystal may be unstable against one.", "The hull is built from a list of measured and predicted phases of these elements, in the same method. Most of those were relaxed by a learned potential and then loosely by DFT, which in a few left the potential's cell as it was.", "The density takes Pu's mass number as 244.", "A label such as Na1 counts that element's sites, in the structure's order.", "Our list of phases has no other structure of this formula, so none was compared.", "Tb is calculated as trivalent, with its 4f electrons held in the core, so their moment and levels are left out. Its PAW file is pslibrary's, regenerated with an added f projector that was set by agreement with VASP.", "Holding 4f in the core leaves false steps in formation energy from one lanthanide to the next. The energy above the hull mostly cancels these steps. A frozen 4f shell overstates the lanthanides' contraction. In our r²SCAN tests against measured cells, insulators' volumes were typically 2% too large with Pr or Nd and 1 to 2% too small with Dy to Tm, against 0.5% too large with Y, La or Lu.", "A partly filled 5f shell has several states in r²SCAN, and a calculation can end in one that is up to 0.1 eV per atom above the lowest, with another gap and another ranking of the magnetic orders.", "The moments on plutonium are the spins alone, without the orbital moment, which opposes the spin and is usually as large or larger. The real moments on plutonium, and their order, may be quite different, or they may vanish. With five 5f electrons plutonium's real moment is about 1 μB at most, and with six it is zero, so a larger spin here doesn't mean a larger real moment.", "Plutonium has no stable isotope, so this crystal is radioactive.", "With moments on an open 5f shell, the gap in r²SCAN+rVV10 was typically one to two thirds of HSE06's in our tests, both without spin–orbit coupling, which may narrow them.", "r²SCAN+rVV10 can choose the wrong magnetic order, or give one to a crystal that really has none."], "structure": {"cell": {"a": 7.751, "b": 4.447, "c": 7.818, "beta": 109.15}, "sites": [["Na", "1a", 0, 0, 0], ["Na", "1e", 0.5, 0.5, 0], ["Tb", "1f", 0, 0.5, 0.5], ["Pu", "1g", 0.5, 0, 0.5], ["Te", "2m", 0.2411, 0, 0.7371], ["Te", "2n", 0.2492, 0.5, 0.2614]], "relaxed_in": "r²SCAN+rVV10", "before_relaxation": {"source": "a calculated one from the Alexandria database", "space_group": "P2/m", "cell": {"a": 7.752, "b": 4.477, "c": 7.957, "beta": 109.1}, "sites": [["Na", "1a", 0, 0, 0], ["Na", "1e", 0.5, 0.5, 0], ["Tb", "1f", 0, 0.5, 0.5], ["Pu", "1g", 0.5, 0, 0.5], ["Te", "2m", 0.2419, 0, 0.7341], ["Te", "2n", 0.253, 0.5, 0.2668]]}}, "values": {"formation_energy_eV_per_atom": -1.47, "energy_above_hull_meV_per_atom": 0, "band_gap_eV": 0.72, "gap_is_direct": false, "least_direct_gap_eV": 0.9, "density_g_per_cm3": 6.26, "volume_Å3_per_atom": 31.82, "magnetic_order_without_4f_moments": "antiferromagnetic", "kind_of_order_is_decided_in_this_method": true, "net_moment_without_4f_moments_μB_per_formula_unit": 0.0, "dimensions_of_bonding": 3, "is_polar": false, "nearest_neighbours_Å": {"Tb–Te": 3.09, "Pu–Te": 3.13, "Na–Te": 3.2}, "neighbours": {"Na1": "6 Te at 3.20 Å [NaTe₆ octahedron, angles 87 to 93°]", "Na2": "6 Te (4 at 3.24 and 2 at 3.25 Å) [NaTe₆ octahedron, angles 87 to 93°]", "Tb": "6 Te (2 at 3.09 and 4 at 3.10 Å) [TbTe₆ octahedron]", "Pu": "6 Te (4 at 3.13 and 2 at 3.15 Å) [PuTe₆ octahedron]", "Te1": "2 Tb at 3.10 Å, 1 Pu at 3.15 Å and 3 Na (1 at 3.20 and 2 at 3.24 Å)", "Te2": "1 Tb at 3.09 Å, 2 Pu at 3.13 Å and 3 Na (2 at 3.20 and 1 at 3.25 Å)"}, "lowest_mixture_of_other_formulas": [{"formula": "NaPuTe2", "space_group": "R-3m", "share_of_atoms": 0.5, "formation_energy_eV_per_atom": -1.364, "structure_is_from": "Alexandria"}, {"formula": "NaTbTe2", "space_group": "R-3m", "share_of_atoms": 0.5, "formation_energy_eV_per_atom": -1.575, "structure_is_by_analogy": true}], "energy_above_that_mixture_meV_per_atom": -1}, "notes_on_the_results": {"notes": ["Through its 6 Te, Na1 shares edges with 6 Na, 4 Tb and 2 Pu, and corners with 6 Pu. Through its 6 Te, Na2 shares edges with 6 Na, 2 Tb and 4 Pu, and corners with 6 Tb. Through its 6 Te, Tb shares edges with 6 Na, 2 Tb and 4 Pu, and corners with 6 Na. Through its 6 Te, Pu shares edges with 6 Na, 4 Tb and 2 Pu, and corners with 6 Na.", "The formation energy is relative to bcc Na, hcp Tb (taken without spin, though weak 5d moments would lower that metal by about 20 meV per atom in r²SCAN with 4f frozen), distorted δ-Pu (not its usual form, antiferromagnetic in r²SCAN+rVV10, unlike the real metal) and trigonal Te.", "Its gap is called direct or indirect in the zone of the magnetic cell, which is twice as large as the crystal's primitive cell and folds its bands. Spin–orbit coupling, which is left out, splits the 5f bands of plutonium, and may change the band gap markedly.", "A further run with spin–orbit coupling gave no result, since in it the electrons did not reach self-consistency."]}, "run_times": {"relaxation_and_ground_state": ["The learned potential PET-OMat, first guess at the structure, which DFT may not use (8 atoms): 7 s on 4 vCPUs (Intel Xeon).", "Our DFT code, r²SCAN+rVV10 single point, 4 runs (8 atoms, spin-polarised): from 82 s to 1.8 min (both of those: 80 k-points, light settings) on 4 vCPUs (Intel Xeon), summing to 6.2 min.", "Our DFT code, r²SCAN+rVV10 single point, 18 runs (spin-polarised): from 16 s (8 atoms, 96 k-points, light settings) to 9.9 min (32 atoms, 72 k-points) on 16 vCPUs, summing to 29 min.", "Our DFT code, r²SCAN+rVV10 relaxation, 3 runs (spin-polarised): from 64 s (8 atoms, 80 k-points, 6 steps) to 21 min (32 atoms, 20 k-points, 2 steps) on 16 vCPUs, summing to 24 min.", "Our DFT code, r²SCAN+rVV10 single point with band energies, 2 runs (16 atoms, 144 k-points, spin-polarised): 3.0 min (bands at 23 k-points) and 3.6 min (bands at 68 k-points) on 16 vCPUs (Intel Xeon)."]}}